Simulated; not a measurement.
{"formula": "NiSi", "space_group": "Pm-3m", "property": "lattice thermal conductivity", "of": {"temperature_K": 600}, "method": {"name": "the phonons' Boltzmann equation with three-phonon, four-phonon and isotope scattering but none by electrons, and wave-like tunnelling between branches, on forces from r²SCAN", "program": "The DFT code, phono3py 4.13 and FourPhonon 1.3, with our own scripts for the force constants", "known_error": "In our tests near 300 K, some in PBEsol, crystals that were too anharmonic for this method or had imaginary modes came out at 0.3 to 4 times the measured value."}, "notes": ["In r²SCAN the crystal has no gap, or one of under 0.1 eV. Heat that electrons carry, which is most of a good metal's, is left out, and so is their scattering of phonons. In our test, InAs, InSb and black phosphorus, whose calculated gaps are under 0.1 eV, came within 13% of their measured conductivities. Cu, TiC and θ-TaN came within 15% of the lattice's part in published calculations that have that scattering, but W was 4 times as high. Al was about 2 to 3.5 times as high as published even without it. TiN, HfN, TaC and NbC, which were checked for their high values, were 4 to 9 times as high as published lattice parts.", "The supercells' electrons are smeared by 0.2 eV, which weakens any anomaly that comes from the Fermi surface.", "Wavevectors q are in the reciprocal axes of the conventional cell."], "caution": "Some of these results are doubtful; see the notes after them.", "values": {"conductivity_W_per_m_K": null}, "structure": {"cell": {"a": 2.8}, "sites": [["Ni", "1a", 0, 0, 0], ["Si", "1b", 0.5, 0.5, 0.5]], "relaxed_in": "r²SCAN", "starting_structure": "a calculated one from the Materials Cloud three-dimensional crystals database, as copied in the data set Massive Atomic Diversity"}, "ground_state": {"method": "r²SCAN", "program": "dft", "energy_above_hull_meV_per_atom": 239, "magnetic_order": "none"}, "notes_on_the_results": {"notes": ["The conductivity isn't settled, since in displacements as large as thermal motion's at 600 K the cubic forces are 36.5% of the harmonic ones, and we trust force constants of the lattice at rest only up to 30%. The fitted force constants give no imaginary phonon.", "Its phonons' widths are on average 36.5% of their frequencies, counting none as over 100%, where we trust this perturbation theory only up to 8%. The solution itself came to 0.98 W/(m K), as a mean over directions. That and the figures below may be far off, and count as no values. In our tests, crystals that were too anharmonic mostly came out at 0.4 to 0.9 times their measured conductivities, but CuI at 4 times. The force constants were fitted to the forces in 72 randomly displaced supercells, without the long-range forces of Born charges, which need a gap.", "The heat capacity is 3.68 MJ/(m³ K). In displacements as large as classical thermal motion's, the cubic forces are 37% of the harmonic ones. The strongest bonds set that figure, which says little of a loosely held atom. Over all the modes, most of which carry little heat, the phonons' widths are on average 36.5% of their frequencies. Four-phonon collisions make 28% of the scattering of those that carry the heat.", "Half of the heat is carried by phonons below 98 cm⁻¹, and nine tenths below 276, in a spectrum that reaches 372 and whose widest gap runs from 177 to 242. Half is carried by free paths of over 0.43 nm, in modes that hold 8.0% of the heat capacity. Half is carried by phonons that are faster than 3.1 km/s, and half by those that live longer than 0.15 ps. These medians follow whichever modes still carry the heat, so more scattering can raise them.", "By frequency, in steps of 50 cm⁻¹ from zero, the shares of the heat are 14, 38, 30, 4, 0, 9 and 5%. By branch, counted from the lowest at each wavevector, they are 28, 37, 21, 2, 7 and 5%.", "These are the 8 modes with the largest shares of the heat on this mesh of 9,261 wavevectors, each with its number of equivalent wavevectors, its frequency, speed and lifetime, and their joint share: branch 3 at q = (1/21, 1/21, 0), ×12, 50 cm⁻¹, 5.8 km/s, 1.1 ps, 2.1%; branch 3 at q = (1/21, 0, 0), ×6, 34 cm⁻¹, 5.7 km/s, 1.9 ps, 2.0%; branch 3 at q = (1/21, 1/21, 1/21), ×8, 62 cm⁻¹, 5.8 km/s, 1.5 ps, 1.7%; branch 3 at q = (2/21, 1/21, 1/21), ×24, 82 cm⁻¹, 5.1 km/s, 0.58 ps, 1.3%; branch 3 at q = (2/21, 1/21, 0), ×24, 74 cm⁻¹, 5.1 km/s, 0.55 ps, 1.2%; branch 2 at q = (1/21, 1/21, 0), ×12, 24 cm⁻¹, 3.0 km/s, 2.2 ps, 1.1%; branch 2 at q = (2/21, 1/21, 0), ×24, 37 cm⁻¹, 3.0 km/s, 1.3 ps, 1.1%; branch 2 at q = (1/21, 0, 0), ×6, 16 cm⁻¹, 2.9 km/s, 3.6 ps, 1.0%. The modes nearest Γ also stand for the longer waves that the mesh misses, so their shares, and those of the lowest frequencies, depend on the mesh. The four-phonon rates are sampled at random, so the lifetime and share of a mode that is scattered mostly that way can be far off.", "It would be 31% higher without four-phonon scattering, the same with one isotope of each element, and 1% lower by relaxation times, which treat every collision as resisting the flow. Tunnelling between modes gives 30% of it, or 0.30 W/(m K), which is left out of the shares of the heat above. Our own correction for the longest sound waves, which phono3py's mesh samples poorly, gives 3% of the conductivity. In grains of 100 nm, whose walls scatter every phonon, it is 0.97 W/(m K), or 99% as much. Of the heat in those grains, tunnelling aside, half is carried below 98 cm⁻¹ and nine tenths below 277, and the lowest three branches carry 86%. Tunnelling isn't calculated again for the mean values without four-phonon scattering, with one isotope of each element and in grains, but is held at 0.30 W/(m K).", "By the fitted force constants, the lowest optical mode at Γ is 242 cm⁻¹, with 68% of its kinetic energy on Si and 32% on Ni; and the lowest mode of the waves that double the cell, at M, is 45 cm⁻¹, with 76% of its kinetic energy on Ni and 24% on Si.", "At 600 K its phonons are strongly damped. Heat then also shifts their frequencies, which is left out, and can change the value by a third or more.", "A separate calculation of its harmonic spectrum, by frozen waves, found no imaginary mode at its own wavevectors.", "The remaining notes are on the crystal's structure and ground state.", "The crystal lies 239 meV per atom above another structure of this formula, a measured one (COD 2300558) in space group Pnma."]}, "run_times": {"this_property": ["Drawing of randomly displaced supercells: 1 s on 4 vCPUs (Intel Xeon).", "r²SCAN single point, 64 runs: from 10 s (20 atoms, 80 k-points) to 39 s (30 atoms, 120 k-points) on 16 vCPUs, summing to 17 min.", "r²SCAN single point, 12 runs: from 18 s (18 atoms, 4×4×4 k-mesh) to 25 s (20 atoms, 4×4×4 k-mesh) on 4 vCPUs (AMD EPYC), summing to 4.5 min.", "phono3py and FourPhonon, phonon Boltzmann transport with three-phonon scattering and randomly sampled four-phonon processes, after a fit of force constants to given forces (2 atoms, 9,261 three-phonon q-points): 2.8 min on 16 vCPUs (AMD EPYC).", "Together these used 5.6 vCPU-hours."]}}